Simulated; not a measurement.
{"formula": "Mg4Ag3Al", "space_group": "P4/mmm", "property": "orbital make-up of the electronic states", "method": {"name": "r²SCAN, with Löwdin's projections of the states", "program": "our DFT code", "known_error": "In our tests on 61 crystals, our DFT code and VASP agreed within 0.05 eV on a centre and 1 point on a share nine times in ten, but another choice of orbitals often changes a share by 10 to 60% of itself, and typically moves a centre by 0.1 eV, or by 0.3 for an early metal's d and 0.7 for a metal's p."}, "notes": ["Our DFT code projects the states on free atoms' orbitals, made orthogonal by Löwdin's method, and our own script averages over energy, so counts and shares are approximate.", "A shell's centre is the mean energy of the middle 80% of its filled states, over all its element's atoms, and its marks are the means around their 10% and 90% points. Its count includes its share of the bonds, so a formally empty shell has one too.", "Energies are from the Fermi level, and states are counted down to −12 eV, or −17 for Al 3p. A shell may have gaps between its marks, so its centre is a mean and needn't be a level. Weight in a distant band can pull a mark far out, and the centre too.", "Densities of states are of both spins, and are converged to about 5%, except beside narrow peaks and in dips. Those at the Fermi level are averaged over about 0.1 eV, so beside a steep edge they take in its tail."], "caution": "Some of these results are doubtful; see the notes after them.", "structure": {"cell": {"a": 3.335, "c": 13.14}, "sites": [["Mg", "2g", 0, 0, 0.1238], ["Mg", "2g", 0, 0, 0.3678], ["Ag", "1c", 0.5, 0.5, 0], ["Ag", "2h", 0.5, 0.5, 0.2488], ["Al", "1d", 0.5, 0.5, 0.5]], "relaxed_in": "r²SCAN", "starting_structure": "a calculated one from the Alexandria database"}, "values": {"filled_shells": {"Ag 4d": {"electrons_per_atom": 9.9, "centre_eV": -5.45, "lower_mark_eV": -6.1, "upper_mark_eV": -4.7}, "Al 3p": {"electrons_per_atom": 3.1, "centre_eV": -3.04, "lower_mark_eV": -6.5, "upper_mark_eV": -0.7}}, "states_at_the_fermi_level_per_eV_per_atom": 0.28, "mean_states_per_eV_per_atom_in_ranges_from_the_fermi_level": {"−1.5 to 0 eV": 0.3, "−0.3 to 0 eV": 0.28, "0 to 0.3 eV": 0.27, "0 to 1.5 eV": 0.28}, "shares_at_the_fermi_level_percent": {"Al 3p": 19, "Ag 4d": 4, "the rest": 78}, "states_at_the_fermi_level_per_eV_per_atom_of_its_element": {"Ag 4d": 0.027, "Al 3p": 0.42}}, "ground_state": {"method": "r²SCAN", "program": "our DFT code", "energy_above_hull_meV_per_atom": 42, "magnetic_order": "none"}, "notes_on_the_results": {"notes": ["Within 1.5 eV of the Fermi level the density of states, per eV and atom and averaged over about 0.1 eV, is highest (0.37) at the upper end of that range. Within 1.5 eV of the Fermi level it is lowest (0.26) at +1.15 eV.", "The rest of the states lies in shells that aren't named, such as most elements' outer s, or in no orbital, as between the atoms. At the Fermi level it is so large that the named shells are a poor description. Most metals' empty p shells aren't projected on, so their neighbours' counts and shares take in part of that weight."]}, "run_times": {"this_property": ["Our DFT code, r²SCAN single point with density of states (8 atoms, 363 k-points, 2,000-point k-mesh for the density of states): 15 s on 16 vCPUs (AMD EPYC)."]}}